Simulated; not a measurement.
{"formula": "Bi2Ge2Te5", "space_group": "R3m", "property": "infrared spectrum", "method": {"name": "r²SCAN+rVV10, from the harmonic vibrations at Γ and the Born charges, with the response to a field in r²SCAN", "program": "dft", "known_error": "In our tests of r²SCAN on 200 measured infrared and Raman lines of 41 crystals, half of the frequencies were within 1.6% and nine in ten within 7%, soft ones worst, but no intensity was compared with a measurement."}, "notes": ["By symmetry, the optical modes are 8A1 + 8E, seen in both Raman and infrared spectra.", "Only a few kinds of bond are examined in naming a mode's motion, so it may also stretch others.", "The lines are at their harmonic, transverse frequencies. Stability away from Γ wasn't calculated. Intensities are areas, averaged over directions and for a mole of the formula as it's written. A relative one has the largest as 100. Brackets give the direction of the field that is absorbed. Only the main shares of the kinetic energy are given.", "r²SCAN can greatly overstate the polar distortion of a salt of Pb or Bi, and the frequencies and the static permittivity may then be well off.", "The remaining notes are on the crystal's structure and ground state.", "Without spin–orbit coupling, the gap in r²SCAN+rVV10 of a compound of Pb, Bi or Po can be far wider than the real one, as it is in PbTe and Bi₂Te₃.", "With spin–orbit coupling a gap in r²SCAN+rVV10 is usually too narrow, so it needn't be nearer the real one than the gap without."], "caution": "Some of these results are doubtful; see the notes after them.", "values": {"infrared_active_lines": 16, "strongest_line_cm-1": 78, "its_intensity_km_per_mol": 1958, "total_intensity_km_per_mol": 3370, "highest_polar_longitudinal_frequency_cm-1": 182, "lines": [{"frequency_cm-1": 25, "symmetry": "E (⊥ c)", "relative_intensity": 0, "raman_active": true, "kinetic_energy": "Te 52%, Ge 25%, Bi 22%"}, {"frequency_cm-1": 37, "symmetry": "E (⊥ c)", "relative_intensity": 0, "raman_active": true, "kinetic_energy": "Bi 59%, Te 35%"}, {"frequency_cm-1": 38, "symmetry": "A1 (∥ c)", "relative_intensity": 0, "raman_active": true, "kinetic_energy": "Te 59%, Ge 23%, Bi 19%"}, {"frequency_cm-1": 50, "symmetry": "E (⊥ c)", "relative_intensity": 0, "raman_active": true, "kinetic_energy": "Te 54%, Ge 35%"}, {"frequency_cm-1": 55, "symmetry": "A1 (∥ c)", "relative_intensity": 0, "raman_active": true, "kinetic_energy": "Te 56%, Bi 32%"}, {"frequency_cm-1": 70, "symmetry": "A1 (∥ c)", "relative_intensity": 1, "raman_active": true, "kinetic_energy": "Te 62%, Bi 20%, Ge 18%", "motion": "stretches Ge–Te"}, {"frequency_cm-1": 78, "symmetry": "E (⊥ c)", "relative_intensity": 100, "raman_active": true, "kinetic_energy": "Te 64%, Bi 35%"}, {"frequency_cm-1": 99, "symmetry": "E (⊥ c)", "relative_intensity": 14, "raman_active": true, "kinetic_energy": "Te 85%"}, {"frequency_cm-1": 106, "symmetry": "E (⊥ c)", "relative_intensity": 0, "raman_active": true, "kinetic_energy": "Te 74%, Bi 25%"}, {"frequency_cm-1": 116, "symmetry": "A1 (∥ c)", "relative_intensity": 6, "raman_active": true, "kinetic_energy": "Te 98%"}, {"frequency_cm-1": 128, "symmetry": "E (⊥ c)", "relative_intensity": 39, "raman_active": true, "kinetic_energy": "Ge 58%, Te 40%", "motion": "stretches Ge–Te"}, {"frequency_cm-1": 142, "symmetry": "A1 (∥ c)", "relative_intensity": 8, "raman_active": true, "kinetic_energy": "Te 51%, Bi 46%"}, {"frequency_cm-1": 145, "symmetry": "E (⊥ c)", "relative_intensity": 0, "raman_active": true, "kinetic_energy": "Ge 58%, Te 41%", "motion": "stretches Ge–Te"}, {"frequency_cm-1": 154, "symmetry": "A1 (∥ c)", "relative_intensity": 0, "raman_active": true, "kinetic_energy": "Te 56%, Bi 44%"}, {"frequency_cm-1": 175, "symmetry": "A1 (∥ c)", "relative_intensity": 0, "raman_active": true, "kinetic_energy": "Ge 63%, Te 35%", "motion": "stretches Ge–Te"}, {"frequency_cm-1": 182, "symmetry": "A1 (∥ c)", "relative_intensity": 0, "raman_active": true, "kinetic_energy": "Ge 70%, Te 30%", "motion": "stretches Ge–Te"}]}, "structure": {"cell": {"a": 4.264, "c": 54.364}, "sites": [["Bi", "3a", 0, 0, 0], ["Bi", "3a", 0, 0, 0.4108], ["Ge", "3a", 0, 0, 0.1944], ["Ge", "3a", 0, 0, 0.5936], ["Te", "3a", 0, 0, 0.1099], ["Te", "3a", 0, 0, 0.2999], ["Te", "3a", 0, 0, 0.5025], ["Te", "3a", 0, 0, 0.7045], ["Te", "3a", 0, 0, 0.9013]], "relaxed_in": "r²SCAN+rVV10", "starting_structure": "a calculated one from the Alexandria database"}, "ground_state": {"method": "r²SCAN+rVV10", "program": "dft", "energy_above_hull_meV_per_atom": 48, "magnetic_order": "none"}, "notes_on_the_results": {"notes": ["The Born charges, as means over directions and each element's atoms, are 5.83 for Bi, 2.64 for Ge and −3.39 for Te. A line's dipole needn't follow from the mean Born charges, since their principal values run from 2.87 to 7.70 for Bi, from 0.54 to 3.57 for Ge and from −5.73 to 0.51 for Te.", "Spin–orbit coupling closes the gap in r²SCAN+rVV10, so these values, which leave it out, may be far off.", "The remaining notes are on the crystal's structure and ground state.", "Another structure of this formula, one from the Materials Project in space group P-3m1, lies 12 meV per atom below the crystal.", "Spin–orbit coupling takes the ground state's density of states at the Fermi level from 0.00 to 0.04 per eV per atom."]}, "run_times": {"this_property": ["r²SCAN+rVV10 finite-difference Γ-point phonons with their ground state (9 atoms, 169 k-points): 1.8 min on 16 vCPUs (AMD EPYC).", "r²SCAN DFPT permittivity and Born charges with their ground state (9 atoms, 169 k-points, 1,728-point k-mesh for the density and further k-points of its own for the field's response): 10 min on 16 vCPUs (AMD EPYC).", "Together these used 3.3 vCPU-hours."]}}